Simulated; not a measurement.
{"title": "A matched pair for the selective deposition of Mo: Mo(C₆H₆)₂, with aniline as the inhibitor, on Mo(110) and on Si₃N₄", "precursor": "Mo(C₆H₆)₂ [bis(benzene)molybdenum]", "inhibitor": "aniline", "co-reactant": "H₂ [hydrogen]", "series": ["Selective deposition: each precursor, after aniline, on two surfaces. The first is bare Mo(110), and the second is amorphous Si₃N₄ with 4.3 NH₂ and 4.3 NH per nm²", "Selective deposition: Mo(C₆H₆)₂ [bis(benzene)molybdenum], after each inhibitor, on two surfaces. The first is bare Mo(110), and the second is amorphous Si₃N₄ with 4.3 NH₂ and 4.3 NH per nm²"], "method": "Plane-wave PAW DFT, on periodic slabs. Learned potentials quenched any glass and proposed the poses and paths, and r²SCAN+rVV10 refined the lowest, so it gives the structures, bond lengths and charges. The other functionals' energies are single points on those structures, with hybrids only where the slab has a gap. A lower pose or path may exist, and only a few sorts of first reaction were searched. On a layer those were up to three sorts at what is left of the surface, and one attack on the inhibitor.", "known_errors": "Such calculations failed our test of whether they predict a measured selectivity. A kinetic rule, which we fixed beforehand, turned their energies into a call of growth on one surface, on the other, or with no selectivity. It was right for 22 of 50 published cases (44%), where always saying “no selectivity” is right for 25. Of the 25 selective cases it got 6 and had 3 backwards, and it called 9 of the other 25 selective. Where all the functionals agreed it was right for 19 of 38. On 24 further cases it got 11, as does that same guess. This tests the slabs, the energies and that rule together, and says nothing of any one energy's accuracy. The simpler comparisons of rates that are given here weren't tested themselves, and neither they nor the methods' agreement should be read as a forecast of whether or where a film grows. Each surface is one small, ideal patch, which is taken to stay as it is. A rate is that of the most reactive site that was found, however scarce, so a face with few such sites can seem as reactive as one with many. Steps, grain boundaries, dirt, later reactions, the precursor's decomposition in the gas and the growth of nuclei are left out, so a ratio of first steps' rates isn't a film's selectivity. This method's transition states missed our check against measurements: r²SCAN+rVV10 put 18 of 19, mostly of small molecules on silicon and metals, lower against the gas than experiments do, and was off by 0.38 eV on average (76% of their mean size, or 3.7 decades in a rate at 250 °C), and rev-vdW-DF2 by 0.30 eV (59%). A second check judged r²SCAN+rVV10's mean errors by pass marks that we fixed beforehand. Its measurements are mostly of small molecules, and its desorptions mostly of weakly bound ones, near 200 K. The 55 free-energy barriers to desorption from metals were 22% off, mostly too high, which passes, but is no better than guessing one value for all (rev-vdW-DF2 was 30% off, mostly too low, and misses). Without Au and Ag r²SCAN+rVV10's error is 32%, which would miss. The 31 on bare oxides and graphite were 18% off, which passes (rev-vdW-DF2 was 29% off, and misses). The 20 prefactors of desorption were 1.5 decades off, mostly too high, which only just passes, but is no better than guessing one value for all. The 16 free-energy barriers to a first reaction on metals were 26% off, mostly too low, which misses (rev-vdW-DF2 was 26% off, mostly too low, and misses). The 14 free-energy barriers to a layer's decomposition on metals were 51% off, mostly too high, which misses, and is no better than guessing one value for all (rev-vdW-DF2 was 50% off, and misses). The worst was four times too high, in a perfect layer that left its fragments no free site, and 3 more layers gave no value. The 10 chances that a precursor reacts at a collision were 4.2 decades off, too high in 8, which misses, and is no better than guessing one value for all (rev-vdW-DF2 was 4.0 decades off, too high in 8, and misses). About half of those references are our estimates from the dose that saturates a face, whereas the calculation is for its best site. The 12 chances that H₂ or CH₄ reacts at a collision with a metal were 1.6 decades off, too high in 12, which passes (rev-vdW-DF2 was 1.0 decades off, too high in 10, and passes). The 43 full layers' densities were 27% off, which misses. On metals the outcome was right for 42 of 43 molecules that react on heating, and 18 of 27 that leave whole, which misses. Another 5 of its slowest cases hadn't ended. No rate was checked for a precursor of Mo, Ru or Hf, on a native oxide, or for any precursor on a layer. The Si₃N₄ slab isn't in its lowest form. The values here count from the slab as it was prepared, unless they say otherwise.", "definitions": "Energies are electronic ones, in eV, with no zero-point term. A binding energy, a top and a reaction energy count from the surface and the molecule apart, and are negative where they lie lower. A reaction's top is its highest saddle, or what stands in for one, and its products may lie higher still. Its barrier is that top above the whole molecule's bound state, as it's given. No barrier was searched between that state and the gas or a path's start, so the desorption barrier is taken as the binding's size. A reaction's values are those of the site where its path was followed, and its product may lie lower at another. A table of the fastest reaction's rates takes each method's own fastest at each temperature. But on a layer each reaction's way in from the gas was followed too, and gives the top where it's the harder step. A layer's loss counts from the intact layer, with any co-reactant apart. It's that of one of the better-held molecules, so a weaker one may go sooner, and the last ones later. A method that has no value for it is given r²SCAN+rVV10's in the fates. Those and the uptakes are a freshly dosed layer's, before any co-reactant. A star marks what is bound to the surface, and ·H a molecule or ligand that has taken up a hydrogen.", "rates": {"about": "Rates are by transition-state theory, from each named method's energies on r²SCAN+rVV10's structures, with a value for each temperature. The spread is the range of the methods' logarithms. rev-vdW-DF2 and optB88-vdW are close kin, so their agreement shows little. Gases are ideal, with their translation, rigid rotation, symmetry number and spin. Calculated vibrations are r²SCAN+rVV10's harmonic ones, of the whole molecule and of the surface's light atoms that it engages. A small imaginary one counts as real, and any under 50 cm⁻¹ is raised to that. Estimated vibrations come from a rule of ours, which turns a gas's rigid motions into soft vibrations and is fitted to calculated ones, so their prefactors are only typical ones. On 919 calculated states, most of them outside that fit, it misses the free energy's thermal part by 12% on average (about 13-fold in a rate at 280 °C), and by far more with bulky ligands, so it's shifted to match a like calculated state where there is one. For a bulky precursor that is bonded or reacting on an insulator's layer, that shift instead comes from fits of ours to how tightly its structure is held, made on about 4,000 calculated states. With each face left out in turn, they miss those states' thermal part by 5% on average (about threefold in a rate at 250 °C). They're less sure in the most crowded states, and at a top that is no saddle. On a conductor's layer the same fits are used, and are less sure, since they were made on insulators. They're corrected there by half of their mean miss on the clean face, for that precursor or else for others. Every site is taken to cover 0.2 nm², to match the calculated one, to ignore its neighbours and to trap each molecule that strikes it while it's empty. Desorption follows from that by detailed balance. “At once” marks a constant over kT/h, about 10¹³ s⁻¹, where this theory fails and no spread is given. A reaction's rate is how fast an unreacted site is converted for good, if that were its only reaction. A product can fall back until its by-product leaves, or until a further step uses it up, which is assumed to take a second. Only the time that a site spends unreacted is counted, so a rate can exceed that step's. A layer's group that leaves as a molecule counts as lost only once it's in the gas. An H atom that splits off an arriving molecule on a metal is assumed not to return. The rate includes the wait for a molecule, so it can't exceed the collisions, and methods that all reach that limit may still differ on the barrier. Tunnelling, other conformers and a weakly bound molecule's free gliding are left out, so the spread isn't the whole error. These are single steps on an ideal face, and not rates of growth.", "celsius": [150, 250, 350], "pressures_Pa": {"precursor": 10, "inhibitor": 100, "co-reactant": 100}}, "surfaces": {"Mo(110)": {"is": "bare Mo(110)", "work_function_eV": {"r²SCAN+rVV10": 4.74}}, "Si₃N₄": {"is": "amorphous Si₃N₄ with 4.3 NH₂ and 4.3 NH per nm²", "note": "This is one patch of 1.2 nm² of one glass, whose sites differ from each other and from other patches'. Its top has tetrahedra that share an edge, which may be unusually reactive.", "slab's_band_edges_from_the_vacuum_eV": {"r²SCAN+rVV10": {"highest_filled": -4.53, "lowest_empty": -0.76}, "HSE06-D3(BJ)": {"highest_filled": -5.15, "lowest_empty": -0.75}}}}, "precursor_on_the_clean_surfaces": {"Mo(110)": {"cell": "1.12 nm², 64 atoms before the gas, 3×3 k-points and 510 eV", "doubts": ["Some of these results are doubtful; see the notes after them."], "whole_molecule": {"held_by": "3 bonds between its Mo and the face's Mo and 15 bonds between its C and the face's Mo", "shortest_distances_Å": {"its Mo to the face's Mo": 2.44, "its C to the face's Mo": 2.16}, "its_most_stretched_bond": "Mo–C, by 128%", "bader_charge_of_the_bound_molecule_e": -2.13, "binding_energy_eV": {"r²SCAN+rVV10": -4.48, "rev-vdW-DF2": -4.0, "optB88-vdW": -3.71, "spread": "0.77 eV (17%)"}, "vibrations": "calculated"}, "fastest_reaction_by_r²SCAN+rVV10_at_250_C": {"equation": "Mo(C₆H₆)₂ → C₁₂H₁₁Mo* + H*, by C–H scission", "doubts": ["Its top is the highest structure on the lowest way through all that DFT's search calculated, and may be no true saddle.", "Some of these results are doubtful; see the notes after them."], "sort": "scission of one of its C–H bonds", "lengths_at_its_top_Å": {"C–H, parting": 1.58}, "bader_charge_of_the_gas's_atoms_at_its_end_e": -2.71, "reaction_energy_eV": {"r²SCAN+rVV10": -4.9, "rev-vdW-DF2": -4.37, "optB88-vdW": -4.07, "spread": "0.83 eV (17%)"}, "vibrations": "calculated", "log10_prefactor_per_second_at_250_C": 13.2, "notes_on_the_results": {"doubts": ["An approximate top stands in for its transition state, so its rate is rough.", "On its path the molecule comes near its periodic image, so the values include that contact."]}}, "log10_rate_of_the_fastest_reaction_per_site_per_second": {"r²SCAN+rVV10": [4.2, 4.2, 4.1], "rev-vdW-DF2": [4.2, 4.2, 4.1], "optB88-vdW": [4.2, 4.2, 4.1], "spread": [0.0, 0.0, 0.0]}, "notes_on_the_results": {"doubts": ["The bound molecule comes within 2.0 Å of its periodic image, so its energy includes that contact.", "The bound molecule has a bond far longer than in the gas (Mo–C, by 128%), so it's only loosely called whole. Its binding, and the barriers that count from it, are those of a molecule that has already opened or partly come apart."]}}, "Si₃N₄": {"cell": "1.16 nm², 105 atoms before the gas, 1×1 k-points and 510 eV", "whole_molecule": {"held_by": "no bond or hydrogen bond, going by distances", "shortest_distances_Å": {"its Mo to the face's H": 2.92}, "bader_charge_of_the_bound_molecule_e": 0.01, "binding_energy_eV": {"r²SCAN+rVV10": -0.83, "rev-vdW-DF2": -0.71, "optB88-vdW": -0.92, "HSE06-D3(BJ)": -0.93, "ωB97M-V": -0.94, "spread": "0.23 eV (28%)"}, "vibrations": "calculated", "desorption": {"log10_prefactor_per_second_at_250_C": 16.7, "log10_rate_constant_per_second": {"r²SCAN+rVV10": [8.2, 9.9, 10.9], "rev-vdW-DF2": [9.6, 11.0, 11.9], "optB88-vdW": [7.1, 8.9, 10.2], "HSE06-D3(BJ)": [7.0, 8.8, 10.1], "ωB97M-V": [6.9, 8.8, 10.1], "spread": [2.7, 2.2, 1.8]}}}, "fastest_reaction_by_r²SCAN+rVV10_at_250_C": {"equation": "Mo(C₆H₆)₂ → Mo(C₆H₆)* + C₆H₆", "doubts": ["Some of these results are doubtful; see the notes after them."], "sort": "loss of its C₆H₆ to the gas", "lengths_at_its_top_Å": {"Mo–C, parting": 4.66, "Mo–N, forming": 2.37}, "reaction_energy_with_the_by_product_in_the_gas_eV": {"r²SCAN+rVV10": 0.9, "rev-vdW-DF2": 0.91, "optB88-vdW": 0.74, "HSE06-D3(BJ)": 0.77, "spread": "0.17 eV (19%)"}, "desorption_barrier_of_the_by_product_eV": {"r²SCAN+rVV10": 0.53, "rev-vdW-DF2": 0.45, "optB88-vdW": 0.62, "HSE06-D3(BJ)": 0.59, "spread": "0.17 eV (32%)"}, "vibrations": "calculated", "log10_prefactor_per_second_at_250_C": 12.5, "notes_on_the_results": {"doubts": ["Its saddle is very loose, or another motion's."]}}, "log10_rate_of_the_fastest_reaction_per_site_per_second": {"r²SCAN+rVV10": [-16.2, -13.2, -11.1], "rev-vdW-DF2": [-17.4, -14.1, -11.9], "optB88-vdW": [-13.3, -10.9, -9.1], "HSE06-D3(BJ)": [-14.0, -11.4, -9.6], "spread": [4.1, 3.2, 2.8]}, "other_reactions": [{"equation": "N–H* + Mo(C₆H₆)₂ → N–Mo(C₆H₆)(C₆H₆·H)*", "doubts": ["Its top is the highest structure on the lowest way through all that DFT's search calculated, and may be no true saddle."], "r²SCAN+rVV10": {"reaction_energy_eV": 0.22}, "notes_on_the_results": {"doubts": ["At 250 °C its product mostly falls back."]}}]}}, "inhibitor_on_the_clean_surfaces": {"Mo(110)": {"cell": "1.12 nm², 64 atoms before the gas, 3×3 k-points and 510 eV", "whole_molecule": {"held_by": "10 bonds between its C and the face's Mo and 1 bond between its N and the face's Mo", "shortest_distances_Å": {"its C to the face's Mo": 2.2, "its N to the face's Mo": 2.3}, "its_most_stretched_bond": "C–C, by 5%", "bader_charge_of_the_bound_molecule_e": -0.97, "binding_energy_eV": {"r²SCAN+rVV10": -3.47, "rev-vdW-DF2": -3.16, "optB88-vdW": -2.94, "spread": "0.53 eV (15%)"}, "vibrations": "calculated", "desorption": {"log10_prefactor_per_second_at_250_C": 19.2, "log10_rate_constant_per_second": {"r²SCAN+rVV10": [-22.3, -14.3, -9.0], "rev-vdW-DF2": [-18.6, -11.3, -6.4], "optB88-vdW": [-16.0, -9.2, -4.7], "spread": [6.3, 5.1, 4.3]}}}, "fastest_reaction_by_r²SCAN+rVV10_at_250_C": {"equation": "aniline → NHPh* + H*, by N–H scission", "doubts": ["Some of these results are doubtful; see the notes after them."], "sort": "scission of its N–H bond", "lengths_at_its_top_Å": {"N–H, parting": 1.4}, "bader_charge_of_the_gas's_atoms_at_its_end_e": -1.69, "barrier_eV": {"r²SCAN+rVV10": 0.92, "rev-vdW-DF2": 0.9, "optB88-vdW": 0.92, "spread": "0.02 eV (2%)"}, "top_eV": {"r²SCAN+rVV10": -2.55, "rev-vdW-DF2": -2.26, "optB88-vdW": -2.02, "spread": "0.53 eV (21%)"}, "vibrations": "calculated", "log10_prefactor_per_second_at_250_C": 13.4, "notes_on_the_results": {"doubts": ["By r²SCAN+rVV10 at 250 °C its H could return within a second, so its rate holds only if that H is carried off.", "Its reaction energy is that of a lower form of the product, to which no way was calculated."]}}, "log10_rate_of_the_fastest_reaction_per_site_per_second": {"r²SCAN+rVV10": [4.4, 5.3, 5.3], "rev-vdW-DF2": [4.6, 5.3, 5.3], "optB88-vdW": [4.4, 5.3, 5.3], "spread": [0.2, 0.0, 0.0]}, "other_reactions": [{"equation": "aniline → C₆H₆N* + H*, by C–H scission", "r²SCAN+rVV10": {"top_eV": -2.53}}]}, "Si₃N₄": {"cell": "1.16 nm², 105 atoms before the gas, 1×1 k-points and 510 eV", "whole_molecule": {"held_by": "1 hydrogen bond between its H and the face's N", "shortest_distances_Å": {"its H to the face's N": 2.11}, "bader_charge_of_the_bound_molecule_e": -0.02, "binding_energy_eV": {"r²SCAN+rVV10": -0.89, "rev-vdW-DF2": -0.82, "optB88-vdW": -0.97, "HSE06-D3(BJ)": -0.98, "ωB97M-V": -0.91, "spread": "0.16 eV (18%)"}, "vibrations": "calculated", "desorption": {"log10_prefactor_per_second_at_250_C": 17.1, "log10_rate_constant_per_second": {"r²SCAN+rVV10": [7.8, 9.6, 10.8], "rev-vdW-DF2": [8.7, 10.3, 11.4], "optB88-vdW": [6.8, 8.8, 10.1], "HSE06-D3(BJ)": [6.8, 8.8, 10.1], "ωB97M-V": [7.6, 9.4, 10.7], "spread": [1.9, 1.5, 1.3]}}}, "fastest_reaction_by_r²SCAN+rVV10_at_250_C": {"equation": "aniline → NHPh* + H*, by N–H scission, opening one of the face's Si–N bonds", "sort": "scission of its N–H bond", "lengths_at_its_top_Å": {"N–H, parting": 1.36, "N–Si, parting": 1.89, "H–N, forming": 1.26, "N–Si, forming": 2.05}, "bader_charge_of_the_gas's_atoms_at_its_end_e": -0.46, "barrier_eV": {"r²SCAN+rVV10": 1.58, "rev-vdW-DF2": 1.53, "optB88-vdW": 1.59, "HSE06-D3(BJ)": 1.59, "ωB97M-V": 1.71, "spread": "0.18 eV (11%)"}, "top_eV": {"r²SCAN+rVV10": 0.69, "rev-vdW-DF2": 0.71, "optB88-vdW": 0.62, "HSE06-D3(BJ)": 0.61, "ωB97M-V": 0.8, "spread": "0.19 eV (28%)"}, "vibrations": "calculated", "log10_prefactor_per_second_at_250_C": 11.9}, "log10_rate_of_the_fastest_reaction_per_site_per_second": {"r²SCAN+rVV10": [-8.0, -6.9, -7.6], "rev-vdW-DF2": [-8.3, -7.6, -8.0], "optB88-vdW": [-7.1, -6.1, -6.9], "HSE06-D3(BJ)": [-7.1, -6.0, -6.8], "ωB97M-V": [-9.3, -7.6, -7.5], "spread": [2.2, 1.6, 1.2]}, "other_reactions": [{"equation": "NH₂* + aniline → NHPh* + NH₃", "r²SCAN+rVV10": {"top_eV": 0.96, "reaction_energy_with_the_by_product_in_the_gas_eV": -0.27}}]}}, "inhibitor_layers": {"Mo(110)": {"form": "a layer of C₆H₆N from aniline, held by N–Mo and C–Mo bonds (aniline → C₆H₆N* + ½ H₂)", "molecules_in_the_cell": 4, "molecules_per_nm2": 2.6, "height_Å": 2.8, "bonds_to_the_face": {"N–Mo": {"for_each_molecule": 2.2, "mean_Å": 2.29}, "C–Mo": {"for_each_molecule": 9.5, "mean_Å": 2.43}}, "share_of_the_face_hidden_from_above": 0.93, "widest_opening_from_above_Å": 1.1, "widest_opening_with_one_missing_Å": 4.7, "energy_of_adding_the_first_eV": {"r²SCAN+rVV10": -3.3, "rev-vdW-DF2": -3.06, "optB88-vdW": -2.84, "spread": "0.46 eV (14%)"}, "loss_by_H₂": {"equation": "C₆H₆N* + H₂ → aniline + H*", "doubts": ["Some of these results are doubtful; see the notes after them."], "top_eV": {"r²SCAN+rVV10": 1.12, "rev-vdW-DF2": 1.14, "optB88-vdW": 1.23, "spread": "0.11 eV (10%)"}, "note": "In r²SCAN+rVV10 its top is crossed far faster than this, and the rate is set by the escape of what leaves.", "reaction_energy_with_the_by_product_adsorbed_eV": {"r²SCAN+rVV10": -0.27, "rev-vdW-DF2": -0.11, "optB88-vdW": -0.04, "spread": "0.23 eV (85%)"}, "reaction_energy_with_the_by_product_in_the_gas_eV": {"r²SCAN+rVV10": 2.42, "rev-vdW-DF2": 2.2, "optB88-vdW": 2.02, "spread": "0.40 eV (17%)"}, "the_same_with_the_product_settled_to_a_lower_form_which_the_rates_do_not_use_eV": {"r²SCAN+rVV10": 2.03, "rev-vdW-DF2": 1.83, "optB88-vdW": 1.66, "spread": "0.37 eV (18%)"}, "vibrations": "calculated", "notes_on_the_results": {"doubts": ["A stretch of its way has no located saddle, and a higher one may lie there.", "One of its bonds parts where no saddle was located, so its saddle is that of another stage.", "The layer is crowded, in that its weakest molecule gains 0.5 eV less than a lone one in r²SCAN+rVV10. Any one molecule's loss can relieve that, so a fast loss may only thin the layer."]}}}, "Si₃N₄": {"no_layer": "No layer was built, since by r²SCAN+rVV10 the whole molecule leaves within a second even at 100 °C, and no reaction that was found would leave a lasting product within an hour at 1 kPa and up to 400 °C."}}, "precursor_on_a_full_layer": {"Mo(110)": {"cell": "1.54 nm², with 140 atoms in the slab and its layer, 2×2 k-points and a cutoff of 510 eV", "not_searched": ["No attack on the inhibitor was searched, since none of the usual sorts suits it and this precursor."], "whole_molecule": {"held_by": "no bond or hydrogen bond, going by distances", "shortest_distances_Å": {"its C to an inhibitor's H": 2.69}, "height_of_its_Mo_above_the_undisturbed_layer's_highest_heavy_atom_Å": 4.6, "bader_charge_of_the_bound_molecule_e": 0.02, "binding_energy_eV": {"r²SCAN+rVV10": -0.65, "rev-vdW-DF2": -0.54, "optB88-vdW": -0.71, "spread": "0.17 eV (26%)"}, "vibrations": "estimated", "desorption": {"log10_prefactor_per_second_at_250_C": 16.4, "log10_rate_constant_per_second": {"r²SCAN+rVV10": [10.0, 11.3, 12.1], "rev-vdW-DF2": [11.3, 12.3, 12.9], "optB88-vdW": [9.3, 10.7, 11.6], "spread": [2.0, 1.6, 1.3]}}}, "fastest_reaction_by_r²SCAN+rVV10_at_250_C": {"equation": "Mo(C₆H₆)₂ → C₁₂H₁₁Mo* + H*, by C–H scission", "doubts": ["Some of these results are doubtful; see the notes after them."], "sort": "scission of one of its C–H bonds", "lengths_at_its_top_Å": {"C–H, parting": 1.35}, "barrier_eV": {"r²SCAN+rVV10": 2.12, "rev-vdW-DF2": 2.04, "optB88-vdW": 1.79, "spread": "0.33 eV (16%)"}, "top_eV": {"r²SCAN+rVV10": 1.47, "rev-vdW-DF2": 1.5, "optB88-vdW": 1.08, "spread": "0.42 eV (29%)"}, "reaction_energy_eV": {"r²SCAN+rVV10": 1.11, "rev-vdW-DF2": 1.19, "optB88-vdW": 0.85, "spread": "0.34 eV (31%)"}, "vibrations": "estimated", "log10_prefactor_per_second_at_250_C": 11.3, "notes_on_the_results": {"doubts": ["By r²SCAN+rVV10 at 250 °C its H could return within a second, so its rate holds only if that H is carried off.", "Its saddle wasn't followed down to the reactants and the products.", "The search moved inhibitors by up to 4.3 Å across the face, and the energies include that. No barrier to those moves was calculated, so the layer may block more than this shows."]}}, "log10_rate_of_the_fastest_reaction_per_site_per_second": {"r²SCAN+rVV10": [-16.7, -13.8, -11.8], "rev-vdW-DF2": [-17.1, -14.1, -12.0], "optB88-vdW": [-12.1, -10.1, -8.7], "spread": [5.0, 4.0, 3.3]}}}, "precursor_on_a_layer_with_one_molecule_missing": {"Mo(110)": {"cell": "1.54 nm², with 127 atoms in the slab and its layer, 2×2 k-points and a cutoff of 510 eV", "not_searched": ["No further reaction was searched, since in the learned potential the precursor reacts freely with the face itself."], "whole_molecule": {"held_by": "bonding of its C to the face's Mo", "shortest_distances_Å": {"its C to the face's Mo": 2.28}, "height_of_its_Mo_above_the_undisturbed_layer's_highest_heavy_atom_Å": 1.8, "bader_charge_of_the_bound_molecule_e": -0.85, "binding_energy_eV": {"r²SCAN+rVV10": -1.59, "rev-vdW-DF2": -1.29, "optB88-vdW": -1.17, "spread": "0.42 eV (26%)"}, "vibrations": "estimated", "desorption": {"log10_prefactor_per_second_at_250_C": 18.3, "log10_rate_constant_per_second": {"r²SCAN+rVV10": [-0.7, 2.9, 5.4], "rev-vdW-DF2": [2.9, 5.8, 7.8], "optB88-vdW": [4.3, 7.0, 8.8], "spread": [5.0, 4.1, 3.4]}}}, "fastest_reaction_by_r²SCAN+rVV10_at_250_C": {"equation": "Mo(C₆H₆)₂ → C₁₂H₁₁Mo* + H*, by C–H scission", "sort": "scission of one of its C–H bonds", "lengths_at_its_top_Å": {"C–H, parting": 1.47}, "barrier_eV": {"r²SCAN+rVV10": 0.53, "rev-vdW-DF2": 0.41, "optB88-vdW": 0.27, "spread": "0.26 eV (49%)"}, "top_eV": {"r²SCAN+rVV10": -1.05, "rev-vdW-DF2": -0.88, "optB88-vdW": -0.9, "spread": "0.17 eV (16%)"}, "vibrations": "estimated", "log10_prefactor_per_second_at_250_C": 13.3}, "log10_rate_of_the_fastest_reaction_per_site_per_second": {"r²SCAN+rVV10": [4.2, 4.2, 4.1], "rev-vdW-DF2": [4.2, 4.2, 4.1], "optB88-vdW": [4.2, 4.2, 4.1], "spread": [0.0, 0.0, 0.0]}}}, "comparison": {"about": "These are calculated steps on ideal slabs, and no forecast of whether or where a film grows, even where the methods agree. A rule that we built on such steps called 22 of 50 published cases of selective deposition rightly (44%), where always saying “no selectivity” gets 25. What follows comes from the same states as the rates above. The precursor's uptake is how often an empty site gains it for at least a second. Where the bound molecule stays that long, every collision is assumed to count, less any that a calculated saddle before that state turns back. Otherwise it's the collisions times the chance of its likeliest reaction that leaves its central atom there. It has a range where a product can fall back or carry that atom off, or where the whole molecule, if it ignored its neighbours, would fill most sites but leaves within a second, as the further step that uses that state up takes a second or no time. Where r²SCAN+rVV10 has a by-product leave within that second, its calculated exit is the further step, and gives no range. By our own criterion the inhibitor stays where a lone molecule takes the layer's form within 100 s at 100 Pa, and then can't return to the gas within a second. A form that loses an H to a metal, or an acidic one to a bare metallic nitride's N or a metal's adsorbed O (whose hop to the metal is assumed), stays instead unless it's over 0.2 eV uphill in free energy, with that H adsorbed or gone as H₂ at 0.1 Pa, and always where we lack the H's energy. The layer is then taken to be complete, unless heat removes one of its molecules, or takes one over the top of a scission on a metal (other than a β hydrogen's), within a second, which may only thin it, and the precursor then has no rate. Nor has it where a form that wouldn't last crosses such a top, or loses one of two fragments other than H, sooner than it returns to the gas. Otherwise, where no form stays the surface is taken to be clean, though a few molecules may still break there, and where only another form does, whose layer wasn't calculated, the precursor has no rate. A layer is full by our own cut-off on what a further molecule gains, and a missing molecule's site is as it was before the inhibitor came. Further bonds, cross-links and reactions of a molecule's leftover ligands are left out, and only a few sorts of loss were searched. A form that has given off a by-product is assumed not to return, though on a hydroxylated oxide it might, by taking a neighbouring OH's proton.", "the_inhibitor's_fate": {"Mo(110)": {"note": "These leave out its decomposition, which has no calculated rate.", "r²SCAN+rVV10": ["stays unless it decomposes", "stays unless it decomposes", "stays unless it decomposes"], "rev-vdW-DF2": ["stays unless it decomposes", "stays unless it decomposes", "stays unless it decomposes"], "optB88-vdW": ["stays unless it decomposes", "stays unless it decomposes", "stays unless it decomposes"]}, "Si₃N₄": {"r²SCAN+rVV10": ["reacts too slowly to stay", "reacts too slowly to stay", "reacts too slowly to stay"], "rev-vdW-DF2": ["reacts too slowly to stay", "reacts too slowly to stay", "reacts too slowly to stay"], "optB88-vdW": ["reacts too slowly to stay", "reacts too slowly to stay", "reacts too slowly to stay"], "HSE06-D3(BJ)": ["reacts too slowly to stay", "reacts too slowly to stay", "reacts too slowly to stay"], "ωB97M-V": ["reacts too slowly to stay", "reacts too slowly to stay", "reacts too slowly to stay"]}}, "log10_of_the_precursor's_uptake_on_Mo(110)_over_that_on_Si₃N₄": {"without the inhibitor": {"r²SCAN+rVV10": ["16.8 to 20.4", "14.5 to 17.4", "13.0 to 15.2"], "rev-vdW-DF2": ["18.0 to 21.6", "15.6 to 18.3", "13.9 to 16.0"], "optB88-vdW": ["15.0 to 17.5", "13.1 to 15.0", "11.8 to 13.3"], "spread": [4.1, 3.3, 2.7]}}, "at_250_C": {"the inhibitor": "By r²SCAN+rVV10, on Mo(110) the inhibitor stays unless it decomposes, and on Si₃N₄ it reacts too slowly to stay. On Mo(110) no rate is given for the layer's loss by heat. The film's own surface is like Mo(110), so in this model further doses of the inhibitor would fare on the film as they do there.", "without the inhibitor": "By r²SCAN+rVV10, on Mo(110) the precursor binds by 4.5 eV and stays, and is assumed to be taken up at every collision, which is an upper limit, as any barrier on its way in is left out. On Mo(110) its bound state already has a bond far longer than in the gas, and so is partly reacted. On Si₃N₄ the precursor is taken up by reacting (Mo(C₆H₆)₂ → Mo(C₆H₆)* + C₆H₆), at under 10^-10 s⁻¹. On Si₃N₄ that reaction may have an easier way than the one that is given, so the rate may be too low. Its calculated uptake is at least tenfold faster on Mo(110) by all 3 methods."}}, "run_times": {"about": "Measured hours of all the calculations that this pair draws on, most of which other records share. A card is a GPU.", "programs": ["dft", "dft", "PET-MAD-S 1.6.0", "simple-dftd3 1.7"], "r²SCAN+rVV10": {"core_hours": 1265.39, "card_hours": 1.52}, "rev-vdW-DF2": {"core_hours": 127.63}, "optB88-vdW": {"core_hours": 106.67}, "HSE06-D3(BJ)": {"core_hours": 0.29, "card_hours": 0.11}, "ωB97M-V": {"core_hours": 0.26, "card_hours": 0.18}, "searches, and other runs": {"core_hours": 397.37, "card_hours": 0.3}}}